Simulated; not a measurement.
{"series": "added X (14.3 per nm², or 3/4 for each (1×1) cell of the unreconstructed face), on bare Co(0001)", "what_changes": "the halogen X", "about": "These values are gathered from the members' own records, and the series may have further members that aren't given here. A pair of members is compared in the methods that have both. The methods disagree on it if two put it in opposite orders, each by more than any stated margin, and it's otherwise too close to tell if one is within that margin. Signs are counted likewise. A percentage is null where the mean size is within the margin. Agreement between methods doesn't show that they're right.", "quantities": [{"quantity": "the mean energy of 1/2 X₂(g) → X(surface), in eV", "methods_and_checks": ["r²SCAN+rVV10, on the lowest structures that a search on learned potentials and DFT's relaxations found. A mean or a change counts from the starting surface. The cell keeps the untreated lattice, so a modified layer can be strained. Energies have no zero-point, thermal or spin–orbit terms, and none is a barrier. Against measurements, r²SCAN+rVV10 overbound atoms on metals by a mean 12% of their bonds (28% for halogens), where RPBE erred by 5%, and its shifts of levels were off by 38%. Both missed our marks."], "members": [{"member": "F", "note": "The added atoms lie on the surface, and break none of its back bonds.", "r²SCAN+rVV10": -3.51, "RPBE": -2.54, "rev-vdW-DF2": -2.94}, {"member": "Cl", "note": "Back bonds broken in the cell: 9. Added atoms that lie beneath a neighbour: 2. Atoms other than H, N, O, S and halogens that lie over 1.2 Å from the starting places that they best match: 1 Co (up to 4.2 Å; 1 lifted by over 1.5 Å, and at most 3.9). Its own record lists a doubt.", "r²SCAN+rVV10": -1.88, "RPBE": -1.08, "rev-vdW-DF2": -1.52}], "agreement": {"margin": 0.03, "RPBE against r²SCAN+rVV10": {"on_each_member's_sign": {"agree": 2, "disagree": 0}, "on_each_pair's_order": {"agree": 1, "disagree": 0}, "mean_difference": 0.885, "mean_absolute_difference_as_percent_of_the_mean_size": 32.8, "mean_absolute_difference_in_changes_between_members_as_percent_of_their_mean_size": 10.4}, "rev-vdW-DF2 against r²SCAN+rVV10": {"on_each_member's_sign": {"agree": 2, "disagree": 0}, "on_each_pair's_order": {"agree": 1, "disagree": 0}, "mean_difference": 0.465, "mean_absolute_difference_as_percent_of_the_mean_size": 17.3, "mean_absolute_difference_in_changes_between_members_as_percent_of_their_mean_size": 12.9}}}, {"quantity": "the change of the work function, in eV", "methods_and_checks": [{"for": ["F"], "about": "r²SCAN+rVV10, on the lowest structures that a search on learned potentials and DFT's relaxations found. A mean or a change counts from the starting surface. The cell keeps the untreated lattice, so a modified layer can be strained. Energies have no zero-point, thermal or spin–orbit terms, and none is a barrier. Against measurements, r²SCAN+rVV10 overbound atoms on metals by a mean 12% of their bonds (28% for halogens), where RPBE erred by 5%, and its shifts of levels were off by 38%. Both missed our marks."}, {"for": ["Cl"], "about": "r²SCAN+rVV10, on the lowest structures that a search on learned potentials and DFT's relaxations found. A mean or a change counts from the starting surface. The cell keeps the untreated lattice, so a modified layer can be strained. Energies have no zero-point, thermal or spin–orbit terms, and none is a barrier. Against measurements, r²SCAN+rVV10 overbound atoms on metals by a mean 12% of their bonds (28% for halogens), where RPBE erred by 5%, and its shifts of levels were off by 38%. Both missed our marks. A rebuilt layer's shift of levels depends on the structure that its search ended in, which all the methods share. In 76 such layers a second search moved it by a mean 22% (0.24 eV) in r²SCAN+rVV10, and by up to 2 eV, with a change of sign. It moved 78 plain overlayers' shifts by a mean 4%, and seven of those by 0.05 to 0.5 eV."}], "members": [{"member": "F", "r²SCAN+rVV10": 1.87, "RPBE": 1.69, "rev-vdW-DF2": 1.71}, {"member": "Cl", "note": "Its own record lists a doubt.", "r²SCAN+rVV10": 1.71, "RPBE": 1.55, "rev-vdW-DF2": 1.33}], "agreement": {"margin": 0.03, "RPBE against r²SCAN+rVV10": {"on_each_member's_sign": {"agree": 2, "disagree": 0}, "on_each_pair's_order": {"agree": 1, "disagree": 0}, "mean_difference": -0.17, "mean_absolute_difference_as_percent_of_the_mean_size": 9.5, "mean_absolute_difference_in_changes_between_members_as_percent_of_their_mean_size": 12.5}, "rev-vdW-DF2 against r²SCAN+rVV10": {"on_each_member's_sign": {"agree": 2, "disagree": 0}, "on_each_pair's_order": {"agree": 1, "disagree": 0}, "mean_difference": -0.27, "mean_absolute_difference_as_percent_of_the_mean_size": 15.1, "mean_absolute_difference_in_changes_between_members_as_percent_of_their_mean_size": 137.5}}}, {"quantity": "the energy to take off CoX₂(g), in eV", "methods_and_checks": ["r²SCAN+rVV10. Each value is one local removal from the lowest structure that a search found, with ligands from within 5 Å. What stays behind was only relaxed, so a value is an upper bound, and can jump by several eV between members with the atom that was within reach and how well its hole heals. All the methods share those structures, so their agreement doesn't make such a jump a trend in etching. None has been checked against a measurement. The cell keeps the untreated lattice, so a modified layer can be strained. Energies have no zero-point, thermal or spin–orbit terms, and none is a barrier."], "members": [{"member": "F", "note": "Bonds cut: 9 Co–Co and 5 Co–F. It had 2 of its 2 ligands already. Its own record lists a doubt.", "r²SCAN+rVV10": 3.58, "RPBE": 1.05, "rev-vdW-DF2": 2.93}, {"member": "Cl", "note": "Bonds cut: 2 Co–Cl. It had 2 of its 2 ligands already. Its own record lists a doubt.", "r²SCAN+rVV10": 1.07, "RPBE": 0.28, "rev-vdW-DF2": 1.09}], "agreement": {"margin": 0.03, "all methods": {"on_each_member's_sign": {"agree": 2, "disagree": 0}, "on_each_pair's_order": {"agree": 1, "disagree": 0}}, "RPBE against r²SCAN+rVV10": {"on_each_member's_sign": {"agree": 2, "disagree": 0}, "on_each_pair's_order": {"agree": 1, "disagree": 0}, "mean_difference": -1.66, "mean_absolute_difference_as_percent_of_the_mean_size": 71.4, "mean_absolute_difference_in_changes_between_members_as_percent_of_their_mean_size": 69.3}, "rev-vdW-DF2 against r²SCAN+rVV10": {"on_each_member's_sign": {"agree": 2, "disagree": 0}, "on_each_pair's_order": {"agree": 1, "disagree": 0}, "mean_difference": -0.315, "mean_absolute_difference_as_percent_of_the_mean_size": 14.4, "mean_absolute_difference_in_changes_between_members_as_percent_of_their_mean_size": 26.7}}}, {"quantity": "the energy to take off CoX₃(g), in eV", "methods_and_checks": ["r²SCAN+rVV10. Each value is one local removal from the lowest structure that a search found, with ligands from within 5 Å. What stays behind was only relaxed, so a value is an upper bound, and can jump by several eV between members with the atom that was within reach and how well its hole heals. All the methods share those structures, so their agreement doesn't make such a jump a trend in etching. None has been checked against a measurement. The cell keeps the untreated lattice, so a modified layer can be strained. Energies have no zero-point, thermal or spin–orbit terms, and none is a barrier."], "members": [{"member": "F", "note": "Bonds cut: 9 Co–Co and 7 Co–F. It had 2 of its 3 ligands, and took 1 from other atoms. With the rest in its lowest known form it would be 3.67 eV in r²SCAN+rVV10. Its own record lists a doubt.", "r²SCAN+rVV10": 4.34, "RPBE": 1.21, "rev-vdW-DF2": 3.23}, {"member": "Cl", "note": "Bonds cut: 2 Co–Cl. It had 3 of its 3 ligands already. Its own record lists a doubt.", "r²SCAN+rVV10": 1.29, "RPBE": -0.22, "rev-vdW-DF2": 1.08}], "agreement": {"margin": 0.03, "all methods": {"on_each_member's_sign": {"agree": 1, "disagree": 1}, "on_each_pair's_order": {"agree": 1, "disagree": 0}}, "RPBE against r²SCAN+rVV10": {"on_each_member's_sign": {"agree": 1, "disagree": 1}, "on_each_pair's_order": {"agree": 1, "disagree": 0}, "mean_difference": -2.32, "mean_absolute_difference_as_percent_of_the_mean_size": 82.4, "mean_absolute_difference_in_changes_between_members_as_percent_of_their_mean_size": 53.1}, "rev-vdW-DF2 against r²SCAN+rVV10": {"on_each_member's_sign": {"agree": 2, "disagree": 0}, "on_each_pair's_order": {"agree": 1, "disagree": 0}, "mean_difference": -0.66, "mean_absolute_difference_as_percent_of_the_mean_size": 23.4, "mean_absolute_difference_in_changes_between_members_as_percent_of_their_mean_size": 29.5}}}]}